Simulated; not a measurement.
{"series": "Exchange of NMe2 in MCp(NMe2)3 with NH3, in the gas", "what_changes": "the central atom, M", "about": "These values are gathered from the members' own records, and the series may have further members that aren't given here. A pair of members is compared in the methods that have both. The methods disagree on it if two put it in opposite orders, each by more than any stated margin, and it's otherwise too close to tell if one is within that margin. Signs are counted likewise. A percentage is null where the mean size is within the margin. Agreement between methods doesn't show that they're right.", "quantities": [{"quantity": "the reaction's enthalpy at 298 K, in kJ/mol", "methods_and_checks": ["Single points, in Gaussian bases, on PBE0-D3(BJ) structures, with shared vibrational and spin–orbit terms. CCSD(T) is in a triple-zeta basis, with MP2's correction to quadruple zeta. A member may never have been made. The check that follows covers only the members that are marked as within it. On 30 measured exchange enthalpies (nearly all the mean, per ligand, of replacing all of a centre's halides, methyls or hydrides with HF or water), ωB97M-V is off by a mean of 5 kJ/mol (11%), and passes the marks that were set beforehand."], "members": [{"member": "TiCp(NMe2)3", "ωB97M-V": -1.0, "PBE0-D3(BJ)": 2.1, "r²SCAN-D4": 2.8, "ωB97M(2)": 5.4, "CCSD(T)": 6.9}, {"member": "ZrCp(NMe2)3", "ωB97M-V": 0.6, "PBE0-D3(BJ)": 3.7, "r²SCAN-D4": 2.9, "ωB97M(2)": 3.2, "CCSD(T)": 5.0}, {"member": "HfCp(NMe2)3", "ωB97M-V": -0.9, "PBE0-D3(BJ)": 1.0, "r²SCAN-D4": 0.0, "ωB97M(2)": 2.4, "CCSD(T)": 3.2}], "agreement": {"margin": 4.0, "all methods": {"on_each_member's_sign": {"agree": 0, "disagree": 0, "too_close_to_tell": 3}, "on_each_pair's_order": {"agree": 0, "disagree": 0, "too_close_to_tell": 3}}, "PBE0-D3(BJ) against ωB97M-V": {"on_each_member's_sign": {"agree": 0, "disagree": 0, "too_close_to_tell": 3}, "on_each_pair's_order": {"agree": 0, "disagree": 0, "too_close_to_tell": 3}, "mean_difference": 2.7, "mean_absolute_difference_as_percent_of_the_mean_size": null, "mean_absolute_difference_in_changes_between_members_as_percent_of_their_mean_size": null}, "r²SCAN-D4 against ωB97M-V": {"on_each_member's_sign": {"agree": 0, "disagree": 0, "too_close_to_tell": 3}, "on_each_pair's_order": {"agree": 0, "disagree": 0, "too_close_to_tell": 3}, "mean_difference": 2.33, "mean_absolute_difference_as_percent_of_the_mean_size": null, "mean_absolute_difference_in_changes_between_members_as_percent_of_their_mean_size": null}, "ωB97M(2) against ωB97M-V": {"on_each_member's_sign": {"agree": 0, "disagree": 0, "too_close_to_tell": 3}, "on_each_pair's_order": {"agree": 0, "disagree": 0, "too_close_to_tell": 3}, "mean_difference": 4.1, "mean_absolute_difference_as_percent_of_the_mean_size": null, "mean_absolute_difference_in_changes_between_members_as_percent_of_their_mean_size": null}, "CCSD(T) against ωB97M-V": {"on_each_member's_sign": {"agree": 0, "disagree": 0, "too_close_to_tell": 3}, "on_each_pair's_order": {"agree": 0, "disagree": 0, "too_close_to_tell": 3}, "mean_difference": 5.47, "mean_absolute_difference_as_percent_of_the_mean_size": null, "mean_absolute_difference_in_changes_between_members_as_percent_of_their_mean_size": null}}}, {"quantity": "the saddle point's enthalpy over the separate reactants at 298 K, in kJ/mol", "methods_and_checks": ["Single points, in Gaussian bases, on PBE0-D3(BJ) structures, with shared vibrational and spin–orbit terms. CCSD(T) is in a triple-zeta basis, with MP2's correction to quadruple zeta. A member may never have been made. The check that follows covers only the members that are marked as within it. A check on 9 measured activation energies (of β-hydride elimination from alkyls of B, Al and Ga, and of the decay of SiH4, Si2H6 and GeH4) missed its marks, as only 5 gave a saddle in PBE0. With ωB97M-V added for such saddles, 9 of the same cases give one, and ωB97M-V is off by a mean of 10 kJ/mol (6.3%), and most on Si2H6, whose saddle lies under its products. Its changes between like molecules are 83% off, and too few are clear for a verdict. Any complex of the two reactants isn't calculated here. Where a Lewis acid meets a base such as NH3 or H2O, the barrier from their complex can be higher by 100 kJ/mol or more."], "members": [{"member": "TiCp(NMe2)3", "ωB97M-V": 71.0, "PBE0-D3(BJ)": 64.1, "r²SCAN-D4": 59.9, "ωB97M(2)": 69.3, "CCSD(T)": 68.9}, {"member": "ZrCp(NMe2)3", "ωB97M-V": 22.8, "PBE0-D3(BJ)": 19.0, "r²SCAN-D4": 16.5, "ωB97M(2)": 24.6, "CCSD(T)": 22.4}, {"member": "HfCp(NMe2)3", "ωB97M-V": 28.9, "PBE0-D3(BJ)": 24.8, "r²SCAN-D4": 23.7, "ωB97M(2)": 30.0, "CCSD(T)": 30.0}], "agreement": {"margin": 4.0, "all methods": {"on_each_member's_sign": {"agree": 3, "disagree": 0}, "on_each_pair's_order": {"agree": 3, "disagree": 0}}, "PBE0-D3(BJ) against ωB97M-V": {"on_each_member's_sign": {"agree": 3, "disagree": 0}, "on_each_pair's_order": {"agree": 3, "disagree": 0}, "mean_difference": -4.93, "mean_absolute_difference_as_percent_of_the_mean_size": 12.1, "mean_absolute_difference_in_changes_between_members_as_percent_of_their_mean_size": 6.4}, "r²SCAN-D4 against ωB97M-V": {"on_each_member's_sign": {"agree": 3, "disagree": 0}, "on_each_pair's_order": {"agree": 3, "disagree": 0}, "mean_difference": -7.53, "mean_absolute_difference_as_percent_of_the_mean_size": 18.4, "mean_absolute_difference_in_changes_between_members_as_percent_of_their_mean_size": 12.2}, "ωB97M(2) against ωB97M-V": {"on_each_member's_sign": {"agree": 3, "disagree": 0}, "on_each_pair's_order": {"agree": 3, "disagree": 0}, "mean_difference": 0.4, "mean_absolute_difference_as_percent_of_the_mean_size": 3.7, "mean_absolute_difference_in_changes_between_members_as_percent_of_their_mean_size": 7.3}, "CCSD(T) against ωB97M-V": {"on_each_member's_sign": {"agree": 3, "disagree": 0}, "on_each_pair's_order": {"agree": 3, "disagree": 0}, "mean_difference": -0.467, "mean_absolute_difference_as_percent_of_the_mean_size": 2.9, "mean_absolute_difference_in_changes_between_members_as_percent_of_their_mean_size": 6.6}}}]}